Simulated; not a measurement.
{"formula": "HgIrBr6", "space_group": "C2/m", "property": "Mössbauer parameters", "of": {"nucleus": "193Ir"}, "method": {"name": "r²SCAN+rVV10", "program": "dft", "known_error": "These runs use the DFT code's usual PAW data, as the ground state did."}, "notes": ["The hyperfine field rests on the calculated magnetic order, leaves out its orbital and dipolar parts, which can be as large, and isn't given as a value. It has hardly been tested at this nucleus, and may be several times off.", "Spin–orbit coupling is left out, which can move the gradients at and beside Hg and Ir. In our tests it moved some heavy elements' by next to nothing, and Bi's in Bi₂Se₃ by over half.", "The gradients are those of the magnetic state, whose order, uneven filling of the orbitals or slight distortion can give a site a gradient or an asymmetry that the structure's symmetry forbids.", "The gradient at Ir depends on how its open d shell is filled, which spin–orbit coupling, left out here, can change. In our tests on four salts of Fe with nearly degenerate d orbitals, the splittings were mostly 1.6 to 3 times too large.", "The remaining notes are on the crystal's structure and ground state.", "Without a U, r²SCAN+rVV10 can turn an insulating oxide or halide with moments into a metal.", "The magnetic orders were compared without spin–orbit coupling, which is strong on Ir, and can change which is lowest.", "r²SCAN+rVV10 can give a metal moments that are too large, or that the real one lacks, and can choose the wrong order."], "caution": "The crystal's structure or ground state is in some doubt; see the notes after the results.", "structure": {"cell": {"a": 6.858, "b": 10.829, "c": 6.601, "beta": 110.96}, "sites": [["Hg", "2a", 0, 0, 0], ["Ir", "2d", 0, 0.5, 0.5], ["Br", "4i", 0.2851, 0, 0.7263], ["Br", "8j", 0.2249, 0.3374, 0.7342]], "relaxed_in": "r²SCAN+rVV10", "starting_structure": "a calculated one from the Alexandria database"}, "values": {"sites": {"Ir": {"isomer_shift_mm_per_s": -1.2, "quadrupole_splitting_mm_per_s": -1.94, "Vzz_1e21_V_per_m2": -11.8, "asymmetry": 0.65, "Vzz_axis": "towards a neighbouring Br", "contact_hyperfine_field_T": null}}}, "ground_state": {"method": "r²SCAN+rVV10", "program": "dft", "energy_above_hull_meV_per_atom": 55, "magnetic_order": "antiferromagnetic"}, "notes_on_the_results": {"notes": ["The parameters are for atoms at rest. Velocities are for the γ ray of 73 keV. The splitting has the sign of eQVzz, for the ground level's tabulated quadrupole moment Q of +751 mb (Stone, IAEA, INDC(NDS)-0833, 2021).", "At Ir the calculation gives a contact hyperfine field of size 11.7 T.", "By Löwdin's projections in the DFT code, Ir's d orbitals hold 7.61 electrons, and dxy + dx²−y² − (dxz + dyz)/2 − dz² is −0.21, with z along the axis of Vzz. These counts move charge from anions to cations, so they compare only between sites with like neighbours, and to about 0.03 electron. A positive imbalance makes Vzz more positive, but uneven p orbitals, which aren't counted, often outweigh it.", "The isomer shift is against Ir metal, from the density at the nucleus by a straight line that is fitted to the measured shifts of 7 sites. So few sites make the known error itself unsure, and five of them are complex ions, which we calculated in salts of our own choice.", "The remaining notes are on the crystal's structure and ground state.", "In its magnetic order, a distortion strains the crystal by up to 0.2% and shifts atoms by up to 0.03 Å, which is averaged out in the structure that is given.", "We don't give the band gap with spin–orbit coupling, which is in doubt."]}, "run_times": {"this_property": ["r²SCAN+rVV10 single point with electric field gradients (16 atoms, 480 k-points, spin-polarised): 1.8 min on 16 vCPUs (Intel Xeon).", "r²SCAN+rVV10 single point with electric field gradients on a coarser k-mesh as a check (16 atoms, 224 k-points, spin-polarised): 2.0 min on 16 vCPUs (Intel Xeon).", "r²SCAN+rVV10 single point (16 atoms, 256 k-points, spin-polarised): 3.9 min on 16 vCPUs (Intel Xeon).", "Together these used 2.0 vCPU-hours."]}}